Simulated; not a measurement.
{"formula": "SrCF", "space_group": "C2/m", "property": "point defect", "of": {"defect": "C vacancy"}, "method": {"name": "r²SCAN supercell at one k-point, searched from several starting structures in PBEsol, corrected for its size, and set against HSE06's band edges", "program": "VASP 6.6.1, with our DFT code for the band edges and the permittivity, and pydefect 0.10.1 for the correction"}, "notes": ["Charges from +4 to −2 were calculated, in a supercell of 48 atoms whose images lie 9.7 Å apart. There, at one mean-value k-point, away from Γ, VASP relaxed 20 defect structures with PBEsol, and then, with r²SCAN, the best at each charge that the defect held. A relaxation stops, often at its first step in the second functional, once it is predicted to gain under 4 meV more in the first or 8 meV in the second, and that gain is counted. One that runs out of steps may have up to 50 meV left. The size correction (after Kumagai and Oba) uses a static permittivity of 7.3 to 7.4 by axis.", "Only the nearest neighbours are listed, so longer bonds may be left out.", "The remaining notes are on the crystal's structure and ground state.", "The gap in r²SCAN is typically 20 to 30% too narrow, by our tests."], "caution": "Some of these results are doubtful; see the notes after them.", "structure": {"cell": {"a": 7.198, "b": 4.097, "c": 7.235, "beta": 95.52}, "sites": [["Sr", "4i", 0.1469, 0, 0.2676], ["C", "4i", 0.453, 0, 0.0682], ["F", "4i", 0.1775, 0, 0.613]], "relaxed_in": "r²SCAN", "starting_structure": "a calculated one from the Alexandria database"}, "values": {"stable_charges": null, "transition_levels": null, "formation_energy_with_fermi_level_at_valence_band_top_eV": null, "formation_energy_with_fermi_level_in_mid_gap_eV": null}, "ground_state": {"method": "r²SCAN", "program": "our DFT code", "energy_above_hull_meV_per_atom": 16, "magnetic_order": "none"}, "notes_on_the_results": {"notes": ["The band edges are HSE06's, by our DFT code, 5.0 eV apart. Aligned by the mean electrostatic potential, HSE06's valence-band top lies 0.70 eV below r²SCAN's, and its conduction-band bottom 0.34 eV above r²SCAN's, whose gap is 3.97 eV with the supercell's settings. Unless it is said below, a deep level stays put while those edges move, so its depth changes by that edge's shift.", "The defect's levels aren't settled, since at a charge of +4 the whole cell rearranged. Started from the same rearrangement, the perfect supercell gains nothing that matters in PBEsol, so the rearrangement is the defect's own, and reaches too far for this cell.", "The study goes on without counting those runs of the defect, so none of the numbers below is settled. That leaves no calculated state at a charge of +4, though one there may be stable. It may lie far lower, so any formation energy below may be far too high, and any charge beyond those that were calculated is a guess. The perfect crystal itself may gain by the distortion that one of the defect's states sets off. As the Fermi level rises through the gap, the defect's charge goes from +3 to +2, then +1, then −1, then −2. (+3/+2) lies 1.35 eV above the valence-band top and 3.67 eV below the conduction-band bottom. (+2/+1) lies 3.80 eV above the valence-band top and 1.22 eV below the conduction-band bottom. (+1/−1) lies 4.20 eV above the valence-band top and 0.81 eV below the conduction-band bottom. It takes more than one electron at once (negative U), and there the charge 0 lies 0.30 eV higher. (−1/−2) lies 4.82 eV above the valence-band top and 0.19 eV below the conduction-band bottom.", "At a charge of −1, with one unpaired electron and 82% of the atoms' spin on one C, its nearest C (at first 1.25 Å away) moves about 0.6 Å inwards. At a charge of +1, with one unpaired electron and 60% of the atoms' spin on five Sr and one C, one C atom nearby moves 2.1 Å away from the site, and then has 2 C at 1.38 Å. At a charge of +2, one C atom nearby moves 1.6 Å away from the site, and then has 2 C at 1.40 Å, while 4 other C atoms move 0.9 to 1.1 Å towards the site. At a charge of −2, its nearest C (at first 1.25 Å away) moves about 0.6 Å inwards. At a charge of +3, with one unpaired electron and 75% of the atoms' spin on three C, one C atom nearby moves 1.8 Å away from the site, and then has 2 C at 1.39 Å, while 2 other C atoms move 1.0 Å towards the site.", "Formation energy, not settled: −0.10 eV with the Fermi level in mid-gap (−6.47 eV at the valence-band top and 1.87 eV at the conduction-band bottom), under the conditions of growth that favour the defect most, with a chemical potential, counted from the element at 0 K, of −0.03 eV for C, in equilibrium with solid Sr₂C₃ from our own calculations and solid SrC₆ from the Materials Project. Where the energy is below zero, the defect would form until it had moved the Fermi level. These energies put the crystal 16 meV per atom above its competing phases of other formulas, which is within the functional's error, so it is taken as level with them, which narrows the chemical potentials' range or fixes them.", "At a charge of +3 the defect can capture an electron from the conduction-band bottom, which frees 3.67 eV. Its luminescence isn't settled, since its levels aren't, so these numbers are only for information. The atoms then move, by 2.9 amu^½ Å in mass-weighted distance, and give 0.73 eV to phonons, so the emission peaks at 2.94 eV. Of that relaxation, 0.44 eV is the correction for the cell's size, mostly for the ions' polarisation beyond it. The motion and its forces are only those within the cell. By the forces that set off that motion, the phonons' mean energy is 51 meV, and so the Huang–Rhys factor is 14. That makes the band 0.45 eV wide at half its height in the cold, and 0.52 eV at 300 K. The two states' parabolas cross 2.9 eV up, which is the classical barrier to capture without light. Any error in HSE06's gap passes into these energies.", "At a charge of +4 at least one starting structure didn't settle, or rearranged the whole cell, and is left out. That near the conduction-band bottom, and at so high a charge, (−1/−2) may not lie in the gap at all, given the error of the correction for the cell's size.", "These further numbers aren't settled. A state at a charge of +4 isn't counted, since the whole cell rearranged. If it is counted, then by r²SCAN's own states, at +4, +3, +2, +1, 0, −1 and −2, the uncounted state at a charge of +4 misses being stable by 0.09 eV."], "on_the_method": {"known_error": "This sort of defect wasn't checked systematically, but donors' levels deeper than 0.1 eV were 0.4 eV from measured ones on average, and anion vacancies' 0.6 eV; formation energies were 0.5 eV off for Schottky and Frenkel pairs, nearly all in halides, and a like calculation of neutral oxygen vacancies was 0.8 eV off."}}, "run_times": {"this_property": ["Our DFT code, r²SCAN single point (6 atoms, 96 k-points): 5 s on 4 vCPUs (AMD EPYC).", "Our DFT code, HSE06 single point with band energies (6 atoms, 50 k-points, bands at 2 k-points): 14 s on 16 vCPUs (AMD EPYC).", "Our DFT code, r²SCAN single point with band energies (6 atoms, 192 k-points, bands at 4 k-points): 7 s on 4 vCPUs (AMD EPYC).", "Our DFT code, r²SCAN DFPT Γ-point phonons, permittivity and Born charges with their ground state (6 atoms, 96 k-points, further k-points of its own for the field's response): 11 s on 16 vCPUs (AMD EPYC).", "pydefect, finite-size charge corrections, 26 runs: 2 to 4 s each on 4 vCPUs, summing to 68 s.", "Its runs, timed or not, include those on the perfect crystal, and any on an element, but not those behind its hull of competing phases."]}}